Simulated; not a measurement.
{"molecule": "Sn(NH2)4", "what": "The cross section and rate for the ionisation of tetraamidotin by electrons, with its polarisability, in the gas", "formula": "H8N4Sn", "ligands": {"NH2": "amido"}, "about": "Each species is calculated as one molecule in vacuum, in its lowest form found. Molecules are chosen to fill series, and some have never been made.", "series": ["The ions of M(NH2)4, in the gas", "The ions of Sn(NH2)3X, in the gas", "The ions of SnX4, in the gas", "The ions of SnH₄₋ₙ(NH2)ₙ, in the gas", "The ions of SnMe₄₋ₙ(NH2)ₙ, in the gas", "The ions of SnF₄₋ₙ(NH2)ₙ, in the gas", "The ions of SnCl₄₋ₙ(NH2)ₙ, in the gas", "The ions of Sn(NH2)ₙ, in the gas"], "method": {"structure": "The lowest form found of the neutral, a singlet, from starts that the learned potential OrbMol-v2 proposed. It was relaxed in ωB97X-D3(BJ), in PySCF.", "cross_section": "The binary-encounter-Bethe (BEB) model of Kim and Rudd (Phys. Rev. A 50, 3954), a formula with no fitted constant, on the binding and kinetic energies of Hartree–Fock orbitals from PySCF 2.15.1. Those are in def2-TZVP. The level with the largest share (98%) of the orbital that ωB97X-D3(BJ)'s ion lacks is moved to ωB97M-V's vertical ionisation energy, as is any that lies above that, and the others keep Hartree–Fock's energies, which are often too deep. The rates depend strongly on those levels, so they're rougher than the peak. It's the total over all the ions that a collision gives, but leaves out excitation followed by autoionisation. Orbitals of like energies are listed together. Atoms beyond Ne have that basis uncontracted, and SBKJC core potentials, after Huo and Kim (Chem. Phys. Lett. 319, 576). Ionisation from those cores is left out.", "on_G₀W₀'s_levels": "The same sum, on ωB97X-D3(BJ)'s orbitals in that basis, with their binding energies from PySCF's G₀W₀ (density-fitted, by analytic continuation), and with no level moved. Each estimates a band of the photoelectron spectrum, without spin–orbit coupling, though beyond about 20 eV a real band often breaks up into satellites. Levels that DFT puts deeper than 40 eV only keep DFT's energies, and are marked so. A level's make-up is Löwdin's, in the free atoms' orbitals.", "dipole_and_polarisability": "ωB97M-V without its VV10 term, in PySCF, with all electrons in x2c-TZVPPall and diffuse functions. The polarisability is the electronic part alone, from the dipole in small static fields."}, "checks_against_measurements": ["On 13 measured peak cross sections of main-group molecules (etchants, CO2 and halides of Si, Ga, Ge and Sn), BEB on Hartree–Fock's levels is off by a mean of 1.54 Å² (20.6%), and it misses the limits that were set beforehand (20% in values, 50% in their differences, and 85% of those with the right sign). Its mean signed error is -9.8%, and its largest is 3.71 Å². Its differences between related molecules are 38% off, and 10 of the 11 that are clearly not zero have the right sign. On those 13, BEB on G₀W₀'s levels is off by 22.7%, and misses the limits too. On 7 more (alcohols, oxides of nitrogen and C2H2), which are too few to judge, the two are off by 12.5% and 20.6%, or 16.1% and 19.5% with a rough value for SiMe4.", "The rates, and the cross sections away from the peak, aren't checked.", "On 240 measured photoelectron bands up to 20 eV, of 50 small closed-shell molecules with no metal (matched in order), G₀W₀ is off by a mean of 0.24 eV (1.6%) and at most 1.0 eV, which passes the limit of 3% that was set beforehand. On 58 measured first bands of closed shells, many with heavy atoms, G₀W₀ is off by a mean of 0.15 eV (1.3%) and at most 0.5 eV, which passes the limit of 3% that was set beforehand. Radicals' aren't checked.", "On 16 measured polarisabilities (of hydrides, halides, three metallocenes and OsO4), ωB97M-V is off by a mean of 0.31 Å³ (3.6%), which passes the limit of 6% that was set beforehand, as do its trends. It had no case like this one, so this counts as unchecked."], "vertical_ionisation_energy_eV": {"ωB97M-V": 9.23, "PBE0-D3(BJ)": 8.69, "r²SCAN-D4": 8.32, "B2GP-PLYP-D3(BJ)": 9.1, "CCSD(T)": 9.22}, "Hartree–Fock_orbitals_[binding_eV,kinetic_eV,electrons]": [[10.4, 41.4, 4, "moved to the ionisation energy"], [11.2, 39.7, 2], [11.9, 36.4, 2], [13.0, 39.1, 2], [14.3, 37.0, 4], [16.9, 36.0, 2], [17.3, 34.1, 6], [18.0, 26.4, 2], [29.8, 49.1, 6], [30.6, 45.4, 2], [422.6, 601.9, 8]], "BEB_cross_section_Å²": {"10 eV": 0.209, "12 eV": 0.842, "15 eV": 2.3, "20 eV": 5.16, "30 eV": 9.43, "50 eV": 13.1, "70 eV": 13.9, "100 eV": 13.6, "200 eV": 10.8, "500 eV": 6.38, "1000 eV": 3.87}, "its_peak": {"eV": 75, "Å²": 13.9}, "BEB_rate_coefficient_for_Maxwellian_electrons_m³_per_s": {"kT = 2 eV": {"value": 4.4e-16, "with_the_methods'_highest_and_lowest_ionisation_energies": [4.4e-16, 7.1e-16]}, "kT = 3 eV": {"value": 3.2e-15, "with_the_methods'_highest_and_lowest_ionisation_energies": [3.2e-15, 4.4e-15]}, "kT = 5 eV": {"value": 1.9e-14, "with_the_methods'_highest_and_lowest_ionisation_energies": [1.9e-14, 2.3e-14]}, "kT = 10 eV": {"value": 9.7e-14, "with_the_methods'_highest_and_lowest_ionisation_energies": [9.7e-14, 1.1e-13]}}, "on_G₀W₀'s_levels": {"G₀W₀_levels_[binding_eV,kinetic_eV,electrons,make-up]": [[9.4, 42.7, 4, "98% N 2p"], [10.2, 40.6, 2, "93% N 2p"], [10.8, 38.0, 2, "82% N 2p"], [12.1, 39.2, 2, "76% N 2p"], [13.3, 38.1, 4, "73% N 2p"], [15.9, 36.9, 2, "65% N 2p, 33% H 1s"], [16.3, 34.6, 6, "65% N 2p, 31% H 1s"], [16.8, 26.2, 2, "62% N 2p, 28% Sn 5s"], [25.9, 50.0, 6, "62% N 2s, 28% H 1s"], [26.5, 45.3, 2, "60% N 2s, 27% H 1s"], [391.3, 601.5, 8, "100% N 1s", "DFT's"]], "BEB_cross_section_Å²": {"10 eV": 0.147, "12 eV": 0.996, "15 eV": 2.74, "20 eV": 6.03, "30 eV": 10.7, "50 eV": 14.5, "70 eV": 15.3, "100 eV": 14.8, "200 eV": 11.8, "500 eV": 6.88, "1000 eV": 4.16}, "its_peak": {"eV": 73, "Å²": 15.3}, "BEB_rate_coefficient_for_Maxwellian_electrons_m³_per_s": {"kT = 2 eV": 4.9e-16, "kT = 3 eV": 3.7e-15, "kT = 5 eV": 2.2e-14, "kT = 10 eV": 1.1e-13}, "agreement": "Its first level, at 9.41 eV, is 2% above ωB97M-V's vertical ionisation energy. Its peak is 10% above that on Hartree–Fock's levels, and its rate at kT = 3 eV is 16% above theirs."}, "in_ωB97M-V": {"dipole_moment_D": 0.0, "mean_polarisability_Å³": 11.2}, "atoms_in_ωB97X-D3(BJ)_Å": "Sn 0.000 0.000 0.000; N 0.883 1.098 -1.436; H 0.829 0.713 -2.370; H 1.840 1.367 -1.248; N 0.617 -1.841 0.527; H 1.544 -1.888 0.930; H 0.539 -2.545 -0.195; N 0.335 1.079 1.665; H -0.044 0.688 2.517; H 0.073 2.055 1.608; N -1.835 -0.340 -0.753; H -2.450 -0.885 -0.164; H -2.331 0.483 -1.071", "run_times": ["ωB97X-D3(BJ) relaxations of a neutral species, with its vibrations, and its single points in four functionals and with spin–orbit coupling, and its ions at that structure, its Hartree–Fock orbitals and its dipole in small fields, in PySCF (13 atoms): 611 s on 8 vCPUs (AMD EPYC).", "ωB97X-D3(BJ) single points of a neutral and its cation, with the neutral's Hartree–Fock orbitals and G0W0 levels, in PySCF (13 atoms): 79 s on 4 vCPUs (Intel Xeon)."]}